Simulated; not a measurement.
{"formula": "TiSn2O4", "space_group": "P4_2/mbc", "property": "point defect", "of": {"defect": "Pm on Sn's site"}, "method": {"name": "HSE06 supercell at one k-point, with the atoms held where r²SCAN left them after a search in PBEsol, and corrected for its size, with the 4f electrons of Pm held in the core, as many as Pm³⁺ has", "program": "VASP 6.6.1, with our DFT code for the band gap and the permittivities, and pydefect 0.10.1 for the correction", "known_error": "This sort of defect wasn't checked systematically, but donors' levels deeper than 0.1 eV were 0.3 eV from measured ones on average, and anion vacancies' 0.5 eV; any level at which the 4f shell of Pm gains or loses an electron is missing, and so is any charge that needs one."}, "notes": ["Charges from +1 to −1 were calculated, in a supercell of 56 atoms whose images lie 10.4 Å apart. There, at one mean-value k-point, away from Γ, VASP relaxed seven defect structures with PBEsol, and then, with r²SCAN, the best at each charge that the defect held. A relaxation stops, often at its first step in the second functional, once it is predicted to gain under 4 meV more in the first or 8 meV in the second, and that gain is counted. One that runs out of steps may have up to 50 meV left. The size correction (after Kumagai and Oba) uses a static permittivity of 22 to over 200 by axis.", "Only the nearest neighbours are listed, so longer bonds may be left out.", "The remaining notes are on the crystal's structure and ground state.", "The gap in r²SCAN is typically 20 to 30% too narrow, by our tests."], "caution": "Some of these results are doubtful; see the notes after them.", "structure": {"cell": {"a": 8.535, "c": 5.922}, "sites": [["Ti", "4d", 0, 0.5, 0.25], ["Sn", "8h", 0.148, 0.1633, 0], ["O", "8g", 0.3366, 0.8366, 0.25], ["O", "8h", 0.0979, 0.6191, 0]], "relaxed_in": "r²SCAN", "starting_structure": "a calculated one from the Materials Project"}, "values": {"host_band_gap_eV": 1.96, "stable_charges": null, "transition_levels": [{"charges": "+1/0", "above_valence_band_eV": null, "below_conduction_band_eV": null}]}, "ground_state": {"method": "r²SCAN", "program": "our DFT code", "energy_above_hull_meV_per_atom": 23, "magnetic_order": "none"}, "notes_on_the_results": {"notes": ["VASP then ran HSE06 on two of the defect's structures and on the perfect cell, with the atoms held. Those are the states that were stable in r²SCAN or might become so, and the hybrid hasn't tested any other charge. The valence-band top is the perfect cell's highest level, moved by r²SCAN's step from its k-point to the true top, and the gap of 2.0 eV is HSE06's by our DFT code. These values leave out spin–orbit coupling, which hardly changes the ground state's gap.", "The study in r²SCAN has these doubts. An electron traps itself beside it by 0.38 eV, and in the perfect crystal by 0.31 eV, so the defect hardly binds it, and the energy and levels at a charge of 0 aren't counted. The hybrid ran only on its structures, so a level beside a charge of 0 isn't settled here either.", "As the Fermi level rises through the gap, the defect's charge seems to go from +1 to 0. (+1/0) isn't settled, and came out 1.37 eV above the valence-band top and 0.58 eV below the conduction-band bottom. No negative state was found to be stable in the gap (but no starting structure put a second electron into the first one's distortion).", "Counting from the valence-band top, the study from r²SCAN's energies, in the same gap, has (+1/0) at 1.58 eV. That study's energy at a charge of 0 isn't plain r²SCAN's, whose self-interaction tends to spread a carrier. The trapped electron's energy is taken from its orbital, as calculated in the same structure without that carrier. Not all of that study's levels are settled.", "At a charge of +1, it has 4 O at 2.21 to 2.67 Å, where Sn had 4 O at 2.10 to 2.80 Å. At a charge of 0, with one unpaired electron and 78% of the atoms' spin on one Ti, it has 4 O at 2.19 to 2.67 Å, where Sn had 4 O at 2.10 to 2.80 Å.", "At a charge of +1, HSE06 leaves a force of 1.1 eV/Å, net of any in the perfect cell, on an atom, so that state might gain up to some tenths of an eV by relaxing. With self-interaction taken out, the study in r²SCAN traps an electron 0.38 eV from the conduction-band bottom, at a charge of 0. Methods can differ by half an eV or more on such a carrier, even on one structure.", "The 4f electrons of Pm are held in the core, so any band edge, level or trapping that they would bring is left out. At a charge of −1 the extra electrons spread widely from each of the search's usual starting structures that settled in PBEsol, whose conduction band lies too low. A DX centre isn't ruled out."]}, "run_times": {"this_property": ["Our DFT code, r²SCAN single point (28 atoms, 24 k-points): 16 s on 4 vCPUs (Intel Xeon 6975P-C).", "Our DFT code, HSE06 single point with band energies (28 atoms, 54 k-points, bands at 1 k-point): 4.2 min on 16 vCPUs (AMD EPYC).", "Our DFT code, r²SCAN single point with band energies (28 atoms, 54 k-points, bands at 4 k-points): 20 s on 4 vCPUs (AMD EPYC).", "Our DFT code, r²SCAN DFPT Γ-point phonons, permittivity and Born charges with their ground state (28 atoms, 54 k-points, further k-points of its own for the field's response): 3.7 min on 16 vCPUs (AMD EPYC).", "Our DFT code, r²SCAN DFPT Γ-point phonons with their ground state (28 atoms, 192 k-points): 12 min on 16 vCPUs (Intel Xeon).", "pydefect, finite-size charge corrections, 14 runs: 2 to 3 s each on 4 vCPUs, summing to 32 s.", "Its runs, timed or not, include those on the perfect crystal, and the semilocal search for the defect's structures."]}}